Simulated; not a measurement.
{"material": "amorphous SiO₂/largely crystalline HfO₂ with an oxide layer of 75% Al and 25% Y", "family": "dipole layers between amorphous silica and largely crystalline hafnia", "design": {"dopant": "Al", "codopant": "Y", "share": 25}, "added_cations_1e14_per_cm2": {"Al": 5.44, "Y": 1.81}, "method": "Learned potentials made this structure. NEP89 quenched the two films, and PET-MAD relaxed them, and then, with every mass set to 25 u, melted the middle of the stack at 5000 K, held it at 3200 K for 4.5 ps, cooled it to 1400 K in 9 ps and then to 100 K, and relaxed it. r²SCAN at 500 eV (PAW, Γ point, dipole correction) then relaxed it for up to 12 steps, towards 0.12 eV/Å. Atoms tagged 0 stayed where the potentials put them, and those tagged 2 moved as one body. The undoped stacks' and crystalline oxides' values were calculated beforehand in the DFT code, with the same PAW files. A threshold shift is the vacuum step of a blank, which is the same stack with a layer of HfO₂, less this stack's.", "check_against_measurements": "This method missed its check: for six elements, differences between mean shifts were 0.32 V off, where 0.25 was allowed and predicting no change gives 0.44. That supports a large change's direction, and not its size. The other quantities are unchecked. Measured with Al alone, in other stacks: +40 mV for each 10¹⁴/cm² (Suarez-Segovia et al., IEEE Electron Device Letters), and +0.12 V for 0.56 nm of its oxide (Zheng et al., IEEE Transactions on Electron Devices, 2022). Measured with Y alone, in other stacks: −0.14 V for 0.1 nm of its oxide, and −0.22 V for 0.7 nm (Zheng et al., IEEE Transactions on Electron Devices, 2022).", "limits": "There is no silicon channel, gate metal or fixed charge, and the layer was put at the interface by hand. The potentials have no explicit long-range electrostatics. PET-MAD's energies favour large dipoles more than r²SCAN's do, so it probably exaggerates differences between layers. The slab's free faces can set its gap. The melt's height is fixed by an assumed volume for each oxide, which the added thickness mostly repeats.", "note": "This is one small glass. Its step scatters from glass to glass by 0.6 to 1.2 V, depending on the layer, so only the mean of many is a prediction. A state's shares are as the DFT code divides it among the atoms, and another division would give other shares.", "zero_of_the_shifts": "The blank only adds HfO₂ to HfO₂, which should shift nothing, yet its vacuum step lies 0.26 ± 0.05 V from that of the stack with no layer, for an unknown cause. So the zero of these shifts is unsure by about that much, and those from the blank were mostly more negative than the measured ones. This layer's mean shift is negative from the blank and positive from the stack with no layer, so the calculation doesn't show which way it moves a threshold.", "threshold_shift_of_all_cells_V": {"mean": -0.074, "standard_error": 0.081, "cells": 128, "mean_from_the_stack_with_no_layer": 0.19}, "r2SCAN": {"vacuum_step_hafnia_less_silica_eV": -1.947, "slab_gap_eV": 4.008, "highest_filled_state_shares": {"O": 0.93, "Si": 0.02, "Hf": 0.02, "Y": 0.01, "Al": 0.02}, "lowest_empty_state_shares": {"O": 0.39, "Si": 0.0, "Hf": 0.61, "Y": 0.0, "Al": 0.0}, "threshold_shift_V": 1.199, "largest_force_left_eV_per_angstrom": 0.564, "dopants": {"Al": {"effective_coordination_number": 3.93, "oxygen_bond_angstrom": 1.777, "share_of_its_oxygens_on_Si": 0.29, "share_of_its_oxygens_on_Hf": 0.67}, "Y": {"effective_coordination_number": 5.21, "oxygen_bond_angstrom": 2.261, "share_of_its_oxygens_on_Si": 0.3, "share_of_its_oxygens_on_Hf": 0.6}}, "Si_O_Si_bridges": 44, "oxygens_on_one_Si": 8, "O_O_bonds": 0}, "structure_from_the_learned_potentials": {"cell_angstrom": [10.5, 10.5, 28.0], "elements": "O Si Si O Si Si O O O O O O O O Si Si O Si O O Si O Si O O O O O O O O O Si Si Si Si O Si O O O O O O O O O Si Si Si O O Si O Si Si Si O O Si O Si O O O O O O O O Si O O O O Hf O Hf Hf O O Hf O O Hf O O O O O O O O O Hf O O O O Hf Hf O Hf Hf Hf O O Hf O Hf O O Hf Hf Hf O Hf O Hf Hf O Hf O O O O O O O O O O O O Hf O O Hf O O Hf Hf O O O Y Al O O O O O Al O O Y O O O Al Al Al Al O", "tags": "00111101010010011110101010000111100000111001111110000100010111100000100121211221211121122222111212121221122221222221121211111112212111122221121211111111111111111111", "positions_angstrom": [[3.792, 8.636, 7.392], [7.759, 6.128, 5.659], [9.847, 1.438, 9.327], [5.908, 9.234, 11.96], [0.104, 8.77, 8.732], [2.122, 9.306, 10.876], [2.529, 9.743, 5.463], [3.878, 5.088, 9.525], [0.84, 8.974, 7.266], [9.65, 7.415, 8.721], [9.82, 1.981, 7.795], [0.315, 0.647, 5.775], [1.318, 8.431, 9.774], [5.934, 2.507, 5.369], [5.158, 8.145, 8.133], [7.059, 10.361, 11.5], [5.9, 4.952, 13.628], [3.168, 1.138, 8.866], [9.617, 0.524, 13.699], [5.305, 6.587, 7.751], [0.926, 2.818, 11.662], [7.894, 6.068, 7.27], [5.748, 4.959, 12.065], [7.062, 10.428, 5.323], [6.362, 3.041, 9.353], [6.581, 5.103, 5.211], [7.075, 1.338, 7.521], [5.059, 8.904, 5.086], [7.426, 7.683, 5.25], [5.068, 8.366, 9.692], [3.381, 8.44, 11.704], [6.482, 0.475, 10.059], [7.721, 3.634, 10.054], [0.003, 4.905, 5.798], [1.467, 10.311, 6.548], [2.9, 5.617, 5.592], [6.392, 8.9, 7.391], [5.436, 4.038, 5.676], [7.17, 1.037, 12.652], [5.37, 6.57, 11.648], [10.211, 3.467, 12.517], [0.161, 3.307, 5.645], [8.515, 2.015, 5.472], [7.118, 4.421, 11.343], [1.052, 9.496, 12.084], [0.552, 1.939, 10.296], [3.173, 2.538, 9.664], [7.982, 0.858, 14.07], [6.122, 1.518, 8.815], [7.073, 1.446, 5.902], [10.377, 5.223, 7.397], [4.625, 1.343, 8.1], [3.629, 8.592, 5.756], [8.651, 4.806, 9.36], [6.535, 8.962, 5.752], [9.963, 1.967, 6.175], [4.356, 5.309, 8.016], [4.52, 3.96, 11.649], [9.2, 5.596, 5.077], [3.372, 3.894, 10.519], [2.908, 10.485, 10.034], [4.993, 8.09, 11.266], [9.94, 10.259, 9.158], [1.372, 5.433, 5.124], [4.016, 4.548, 5.005], [2.956, 5.472, 7.218], [5.168, 4.098, 7.292], [2.117, 0.875, 7.622], [1.652, 1.78, 12.665], [3.246, 7.139, 5.184], [9.157, 5.873, 8.25], [8.61, 2.24, 10.081], [4.279, 7.505, 22.995], [1.855, 4.712, 17.01], [0.782, 10.319, 22.95], [6.195, 0.213, 18.851], [4.351, 9.29, 19.323], [0.781, 3.699, 21.46], [4.282, 8.951, 21.473], [0.414, 6.414, 19.227], [6.033, 5.114, 20.978], [2.159, 5.473, 18.906], [7.708, 3.857, 19.299], [3.435, 6.224, 14.886], [4.28, 3.698, 21.462], [7.352, 10.087, 14.788], [2.812, 2.118, 17.626], [6.033, 10.364, 20.988], [0.78, 5.065, 22.935], [7.779, 10.318, 22.949], [7.783, 5.066, 22.935], [2.531, 5.113, 20.979], [6.504, 4.442, 17.003], [9.544, 9.096, 17.214], [0.872, 9.489, 16.355], [7.778, 2.261, 22.991], [8.666, 4.899, 14.623], [7.778, 7.506, 22.994], [5.766, 1.892, 17.487], [6.03, 6.361, 22.565], [9.43, 7.778, 18.72], [4.279, 2.259, 22.993], [0.781, 8.953, 21.475], [0.887, 2.718, 17.257], [7.571, 2.724, 16.951], [2.532, 2.584, 21.178], [9.531, 7.838, 21.183], [7.781, 8.952, 21.474], [9.53, 10.365, 20.993], [6.254, 5.366, 18.838], [6.03, 7.838, 21.182], [2.53, 10.365, 20.991], [9.53, 6.36, 22.565], [9.529, 1.117, 22.574], [2.53, 6.36, 22.565], [0.51, 9.137, 19.33], [9.454, 4.891, 18.779], [0.781, 2.261, 22.99], [9.703, 0.216, 18.792], [6.03, 1.114, 22.572], [2.604, 9.764, 17.369], [9.224, 6.673, 15.162], [4.718, 8.5, 15.402], [4.4, 1.315, 19.447], [0.751, 3.877, 19.238], [5.447, 6.747, 17.68], [7.976, 1.205, 18.39], [9.53, 2.586, 21.18], [4.285, 10.317, 22.947], [9.488, 6.327, 17.18], [4.282, 5.064, 22.935], [6.055, 9.508, 17.307], [2.896, 7.051, 18.152], [0.832, 1.348, 19.21], [4.224, 8.346, 17.54], [9.532, 5.113, 20.978], [6.029, 2.585, 21.179], [7.779, 3.7, 21.461], [2.531, 7.839, 21.183], [4.325, 4.187, 19.11], [2.623, 0.434, 19.01], [2.531, 1.116, 22.573], [7.985, 9.259, 19.377], [0.781, 7.505, 22.994], [1.503, 7.681, 15.78], [2.915, 8.282, 14.126], [9.839, 9.415, 12.709], [0.569, 5.519, 14.627], [0.118, 0.835, 16.943], [7.956, 6.416, 19.192], [0.545, 2.717, 15.131], [9.776, 8.158, 13.919], [4.37, 2.627, 18.253], [1.912, 4.059, 11.203], [7.905, 2.095, 15.116], [5.63, 5.883, 15.432], [7.278, 7.372, 15.444], [9.461, 3.448, 17.343], [8.501, 9.62, 11.562], [1.905, 5.896, 15.661], [0.795, 1.259, 14.072], [10.166, 4.064, 14.166], [6.484, 8.931, 15.654], [1.605, 10.283, 14.708]]}, "structure_after_r2SCAN": {"cell_angstrom": [10.5, 10.5, 28.0], "elements": "O Si Si O Si Si O O O O O O O O Si Si O Si O O Si O Si O O O O O O O O O Si Si Si Si O Si O O O O O O O O O Si Si Si O O Si O Si Si Si O O Si O Si O O O O O O O O Si O O O O Hf O Hf Hf O O Hf O O Hf O O O O O O O O O Hf O O O O Hf Hf O Hf Hf Hf O O Hf O Hf O O Hf Hf Hf O Hf O Hf Hf O Hf O O O O O O O O O O O O Hf O O Hf O O Hf Hf O O O Y Al O O O O O Al O O Y O O O Al Al Al Al O", "tags": "00111101010010011110101010000111100000111001111110000100010111100000100121211221211121122222111212121221122221222221121211111112212111122221121211111111111111111111", "positions_angstrom": [[3.792, 8.636, 7.392], [7.759, 6.128, 5.659], [9.824, 1.452, 9.31], [5.938, 9.22, 11.939], [0.09, 8.773, 8.716], [2.146, 9.344, 10.766], [2.529, 9.743, 5.463], [3.939, 5.158, 9.538], [0.84, 8.974, 7.266], [9.639, 7.42, 8.726], [9.82, 1.981, 7.795], [0.315, 0.647, 5.775], [1.328, 8.429, 9.732], [5.934, 2.507, 5.369], [5.158, 8.145, 8.133], [7.037, 10.375, 11.424], [5.765, 4.815, 13.655], [3.166, 1.192, 8.831], [9.53, 0.908, 13.464], [5.305, 6.587, 7.751], [0.844, 3.071, 11.466], [7.894, 6.068, 7.27], [5.685, 4.899, 12.089], [7.062, 10.428, 5.323], [6.344, 3.02, 9.371], [6.581, 5.103, 5.211], [7.075, 1.338, 7.521], [5.059, 8.904, 5.086], [7.426, 7.683, 5.25], [5.123, 8.316, 9.696], [3.389, 8.49, 11.584], [6.468, 0.396, 9.965], [7.7, 3.632, 10.065], [0.003, 4.905, 5.798], [1.467, 10.311, 6.548], [2.9, 5.617, 5.592], [6.392, 8.9, 7.391], [5.436, 4.038, 5.676], [7.056, 1.174, 12.424], [5.343, 6.565, 11.748], [10.091, 3.786, 12.2], [0.161, 3.307, 5.645], [8.515, 2.015, 5.472], [7.066, 4.429, 11.341], [1.106, 9.59, 12.006], [0.537, 2.058, 10.19], [3.142, 2.606, 9.598], [7.88, 1.169, 13.84], [6.116, 1.51, 8.798], [7.073, 1.446, 5.902], [10.377, 5.223, 7.397], [4.625, 1.343, 8.1], [3.629, 8.592, 5.756], [8.632, 4.797, 9.356], [6.535, 8.962, 5.752], [9.963, 1.967, 6.175], [4.356, 5.309, 8.016], [4.457, 3.925, 11.62], [9.2, 5.596, 5.077], [3.348, 3.957, 10.456], [2.919, 10.547, 9.998], [5.009, 8.07, 11.265], [9.956, 10.269, 9.18], [1.372, 5.433, 5.124], [4.016, 4.548, 5.005], [2.956, 5.472, 7.218], [5.168, 4.098, 7.292], [2.117, 0.875, 7.622], [1.572, 2.116, 12.531], [3.246, 7.139, 5.184], [9.157, 5.873, 8.25], [8.574, 2.217, 10.078], [3.957, 7.981, 22.587], [1.636, 5.151, 16.631], [0.459, 10.795, 22.542], [5.866, 0.652, 18.44], [4.052, 9.79, 18.903], [0.459, 4.175, 21.052], [3.959, 9.427, 21.065], [0.112, 6.855, 18.805], [5.711, 5.59, 20.571], [1.871, 5.928, 18.52], [7.385, 4.31, 18.908], [3.204, 6.55, 14.357], [3.958, 4.174, 21.054], [7.317, 10.424, 14.646], [2.526, 2.544, 17.222], [5.711, 10.84, 20.581], [0.458, 5.541, 22.527], [7.456, 10.794, 22.542], [7.461, 5.542, 22.527], [2.209, 5.589, 20.571], [6.236, 4.893, 16.622], [9.21, 9.494, 16.876], [0.501, 9.763, 15.897], [7.456, 2.737, 22.583], [8.489, 5.257, 14.247], [7.456, 7.982, 22.586], [5.462, 2.322, 17.057], [5.708, 6.837, 22.157], [9.108, 8.203, 18.39], [3.957, 2.735, 22.585], [0.459, 9.429, 21.068], [0.6, 3.122, 16.931], [7.27, 3.16, 16.544], [2.209, 3.06, 20.77], [9.209, 8.314, 20.776], [7.458, 9.428, 21.066], [9.207, 10.841, 20.586], [5.91, 5.827, 18.408], [5.708, 8.314, 20.774], [2.208, 10.841, 20.583], [9.208, 6.836, 22.157], [9.207, 1.593, 22.166], [2.208, 6.836, 22.157], [0.178, 9.582, 18.958], [9.136, 5.301, 18.399], [0.458, 2.737, 22.582], [9.39, 0.639, 18.339], [5.708, 1.59, 22.164], [2.256, 10.173, 17.008], [8.941, 7.018, 14.869], [4.511, 8.882, 14.99], [4.102, 1.784, 19.047], [0.44, 4.32, 18.854], [5.121, 7.165, 17.184], [7.666, 1.642, 17.968], [9.208, 3.062, 20.772], [3.962, 10.793, 22.539], [9.19, 6.715, 16.801], [3.96, 5.54, 22.528], [5.717, 9.893, 16.932], [2.781, 7.505, 18.148], [0.51, 1.794, 18.754], [3.848, 8.778, 17.144], [9.209, 5.589, 20.57], [5.707, 3.061, 20.771], [7.457, 4.176, 21.053], [2.209, 8.315, 20.775], [4.023, 4.623, 18.698], [2.333, 0.871, 18.588], [2.208, 1.592, 22.165], [7.661, 9.715, 18.985], [0.458, 7.981, 22.586], [1.613, 8.044, 15.68], [2.702, 8.711, 13.814], [9.893, 9.757, 12.673], [0.352, 6.003, 14.243], [-0.123, 1.191, 16.494], [7.623, 6.86, 18.773], [0.354, 3.19, 14.826], [9.924, 8.746, 14.136], [4.081, 3.067, 17.834], [1.861, 4.266, 10.991], [7.742, 2.481, 14.755], [5.316, 6.305, 15.024], [7.034, 7.742, 14.983], [9.167, 3.854, 16.975], [8.512, 9.694, 11.575], [1.732, 6.275, 15.252], [0.664, 1.677, 13.919], [10.006, 4.484, 13.808], [6.245, 9.299, 15.325], [1.464, 10.672, 14.431]]}, "run_times": ["melt and quench of 2 cells with the learned potential PET-MAD, 64 runs (164 atoms): 2,008 to 5,995 s each on 4 vCPUs (AMD EPYC, Intel Xeon).", "r²SCAN relaxation, 128 runs (164 atoms): 88 to 833 s each on 16 vCPUs (AMD EPYC, Intel Xeon).", "HSE06 single point, 4 runs (164 atoms): 411 to 614 s each on 16 vCPUs (AMD EPYC)."]}